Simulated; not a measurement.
{"formula": "Sr3MgTa2O9", "space_group": "P-3m1", "property": "Seebeck coefficient against doping and temperature", "of": {"carriers": "electrons"}, "method": {"name": "Boltzmann equation at a constant relaxation time, on HSE06's bands with spin–orbit coupling, as our own script fitted them to its levels and r²SCAN's", "program": "The DFT code and BoltzTraP2 26.3.1", "known_error": "In our only tests with gaps over 1 eV in r²SCAN, on three oxides and TiCoSb, whose gaps reach 2.2 eV, it fell short of all 14 measured coefficients, typically by a third."}, "notes": ["BoltzTraP2 interpolated the bands from 131 k-points that symmetry leaves distinct, and misses further points near the edges by about 2 meV.", "Each mass is that of one parabolic band with as many electrons and the same conductivity or Seebeck coefficient.", "The values without an axis are for grains of all orientations side by side.", "While one sign of carrier conducts, the coefficient depends on how the relaxation time changes with energy, and not on its length. The second set of values has scattering in proportion to the density of states, which in doped crystals missed measurements by more, nearly always falling short, and sometimes had the wrong sign.", "Doping only moves the Fermi level in the static crystal's bands, which is crude at 10²¹ per cm³. Phonon drag and polarons are left out, and whether the crystal can be so doped or so heated isn't calculated.", "The remaining notes are on the crystal's structure and ground state.", "A real form can lie above another if it is made at high pressure or temperature. DFT can also misrank two forms, as r²SCAN puts rutile above anatase, and hcp Co above bcc.", "In a wide-gap oxide of Ti, V, Nb, Ta, Mo or W, the gap in r²SCAN is typically 0 to 15% below the measured edge of absorption, by our tests."], "values": {"net_doping_per_cm3": [1e+18, 1e+19, 1e+20, 1e+21], "seebeck_coefficient_microvolt_per_K": {"300 K": [-445, -253, -106, -54], "600 K": [-573, -377, -206, -102], "900 K": [-664, -467, -282, -141]}, "seebeck_coefficient_with_scattering_by_density_of_states_microvolt_per_K": {"300 K": [-382, -192, -45, -18], "600 K": [-479, -283, -108, -32], "900 K": [-548, -351, -166, -52]}, "seebeck_coefficient_by_axis_microvolt_per_K": {"a": {"300 K": [-445, -253, -104, -55], "600 K": [-571, -376, -205, -105], "900 K": [-664, -468, -283, -145]}, "c": {"300 K": [-447, -255, -109, -52], "600 K": [-577, -381, -210, -96], "900 K": [-662, -465, -279, -128]}}, "conductivity_over_relaxation_time_1e18_per_ohm_m_s": {"300 K": [0.039, 0.38, 3.3, 27], "600 K": [0.033, 0.33, 3.1, 27], "900 K": [0.03, 0.3, 2.9, 25]}, "conductivity_over_relaxation_time_by_axis_1e18_per_ohm_m_s": {"a": {"300 K": [0.043, 0.42, 3.7, 29], "600 K": [0.037, 0.36, 3.4, 29], "900 K": [0.033, 0.32, 3.1, 28]}, "c": {"300 K": [0.03, 0.3, 2.6, 23], "600 K": [0.027, 0.27, 2.5, 22], "900 K": [0.024, 0.24, 2.3, 20]}}, "fermi_level_above_the_conduction_band_bottom_eV": {"300 K": [-0.07, 0.0, 0.1, 0.31], "600 K": [-0.2, -0.08, 0.06, 0.29], "900 K": [-0.37, -0.19, 0.0, 0.26]}, "conductivity_mass_in_electron_masses": {"300 K": [0.73, 0.74, 0.85, 1.0], "600 K": [0.85, 0.85, 0.91, 1.1], "900 K": [0.95, 0.95, 0.98, 1.1]}, "seebeck_mass_in_electron_masses": {"300 K": [0.69, 0.7, 0.83, 1.8], "600 K": [0.92, 0.94, 1.1, 1.9], "900 K": [1.2, 1.3, 1.4, 1.9]}, "highest_power_factor_over_relaxation_time_1e10_W_per_m_K2_s": {"300 K": 7.9, "600 K": 28, "900 K": 50}, "doping_at_that_power_factor_per_cm3": {"300 K": 1e+21, "600 K": 1e+21, "900 K": 1e+21}, "seebeck_coefficient_at_that_power_factor_microvolt_per_K": {"300 K": -54, "600 K": -102, "900 K": -141}, "with_a_coefficient_of_at_least_100_microvolt_per_K": {"highest_power_factor_over_relaxation_time_1e10_W_per_m_K2_s": {"300 K": 3.8}, "doping_at_that_power_factor_per_cm3": {"300 K": 1e+20}, "seebeck_coefficient_at_that_power_factor_microvolt_per_K": {"300 K": -101}}, "gap_of_these_bands_eV": 4.8}, "structure": {"cell": {"a": 5.656, "c": 6.954}, "sites": [["Sr", "1a", 0, 0, 0], ["Sr", "2d", "1/3", "2/3", 0.3376], ["Mg", "1b", 0, 0, 0.5], ["Ta", "2d", "1/3", "2/3", 0.8209], ["O", "3e", 0.5, 0, 0], ["O", "6i", 0.1692, 0.8308, 0.672]], "relaxed_in": "r²SCAN", "starting_structure": "a calculated one from the Materials Project"}, "ground_state": {"method": "r²SCAN", "program": "dft", "energy_above_hull_meV_per_atom": 10, "magnetic_order": "none"}, "notes_on_the_results": {"notes": ["The bands are r²SCAN's, corrected by a fit to HSE06's own levels at 37 k-points. Near the edges the fit misses a point that is left out of it by about 2 meV, on average.", "The bands have a gap of 4.80 eV, against a gap of 3.79 eV in r²SCAN with spin–orbit coupling.", "Within 0.3 eV of their bottom, the conduction bands have minima at Γ (one valley) and at Γ (one valley, 0.16 eV higher).", "The highest power factor is sought among the dopings of 10¹⁷ to 10²¹ per cm³ that give the coefficient the carriers' own sign, and leave the Fermi level within 0.5 eV of the gap. At 300, 600 and 900 K it is still rising at one of those limits. At 300 K its coefficient is under 100 μV/K in size, so the carriers' own conduction of heat would leave a poor thermoelectric.", "The remaining notes are on the crystal's structure and ground state.", "The crystal lies 10 meV per atom above another structure of this formula, one from our own calculations in space group P-3c1."]}, "run_times": {"this_property": ["r²SCAN+SOC single point with band energies, 5 runs (15 atoms, 4×4×4 k-mesh): from 8 s (bands at 1 k-point) to 27 s (bands at 69 k-points) on 16 vCPUs (AMD EPYC), summing to 90 s.", "Gaussian-process model of a hybrid's correction to the bands, 3 runs: 1 s each on 4 vCPUs (Intel Xeon), summing to 3 s.", "HSE06+SOC single point with band energies, 2 runs (15 atoms, 18 k-points, light settings): 84 s (bands at 13 k-points) and 1.9 min (bands at 18 k-points) on 16 vCPUs (AMD EPYC).", "BoltzTraP2, band interpolation and Boltzmann transport (15 atoms, 12 bands, 131 irreducible k-points): 4 s on 4 vCPUs (Intel Xeon).", "BoltzTraP2, band interpolation and search for valleys (15 atoms, 12 bands, 131 irreducible k-points): 2 s on 4 vCPUs (Intel Xeon).", "Together these used 78 vCPU-minutes."]}}